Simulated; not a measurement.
{"formula": "CaZnOS", "space_group": "P6_3mc", "property": "doping limits", "method": {"name": "r²SCAN supercells of the charged native defects, at one k-point, corrected for their size, and set against HSE06's band edges", "program": "VASP 6.6.1, with our DFT code for the band edges and the permittivity, and pydefect 0.10.1 for the correction", "known_error": "Where two crystals' limits differed by 0.75 eV or more, the one with the lower value had reached the higher measured carrier density in 26 of 26 p-type pairs, mostly against three oxides, and 36 of 47 n-type ones, and in wide gaps the limits can be too hopeful by 0.7 eV or more."}, "notes": ["A limit is the Fermi level at which the first of these native defects costs nothing, and says nothing of whether a dopant dissolves or is shallow.", "The remaining notes are on the crystal's structure and ground state.", "The gap in r²SCAN is typically 20 to 30% too narrow, by our tests."], "caution": "Some of these results are doubtful; see the notes after them.", "structure": {"cell": {"a": 3.75, "c": 11.333}, "sites": [["Ca", "2b", "1/3", "2/3", 0], ["Zn", "2a", 0, 0, 0.229], ["O", "2a", 0, 0, 0.0616], ["S", "2b", "1/3", "2/3", 0.3107]], "relaxed_in": "r²SCAN", "starting_structure": "a calculated one from the Materials Project"}, "values": {"host_band_gap_eV": 4.04, "p_type_limit_above_valence_band_eV": 0.38, "n_type_limit_below_conduction_band_eV": 0.55, "growth_for_these_limits": "the best for each doping"}, "ground_state": {"method": "r²SCAN", "program": "our DFT code", "energy_above_hull_meV_per_atom": 5, "magnetic_order": "none"}, "notes_on_the_results": {"notes": ["The limits are from vacancies of Ca, Zn, O and S; interstitial Ca, Zn, O and S; the antisites O on Ca, O on Zn, S on Ca, S on Zn, Ca on O, Ca on S, Zn on O and Zn on S. Net charges are in brackets, with any spin. With its electrons paired, each is taken at its usual charges, or, if it has none, at growing charges of both signs, up to one that is too great for it, and beyond 4 only as far as its ions' full charges lead. Unpaired electrons are tried where one of those states has a level for them. A listed state needn't be the defect's stable one anywhere in the gap, and at a high charge may include carriers that the host traps beside it. The supercell has 56 atoms, and its images lie 9.9 Å apart. There, at one mean-value k-point, away from Γ, VASP relaxed 114 defect structures with PBEsol, and then, with r²SCAN, each defect's best at each charge that it held. A relaxation stops, often at its first step in the second functional, once it is predicted to gain under 4 meV more in the first or 8 meV in the second, and that gain is counted. One that runs out of steps may have up to 50 meV left. The size correction (after Kumagai and Oba) uses a static permittivity of 10.3.", "Aligned by the mean electrostatic potential, HSE06's valence-band top lies 0.49 eV below r²SCAN's, and its conduction-band bottom 0.15 eV above r²SCAN's, whose gap is 3.40 eV with the supercell's settings. The chemical potentials are bounded by the crystal's competing phases, calculated in our DFT code with r²SCAN at 0 K, and by O₂ at 1000 K and 1 bar, with free energies from CODATA and the NIST-JANAF tables. Any lower form of its own formula is ignored. These energies put the crystal 5 meV per atom above its competing phases of other formulas, which is within the functional's error, so it is taken as level with them, which narrows the chemical potentials' range or fixes them.", "p-type limit: 0.38 eV, counted from the valence-band top into the gap. With the Fermi level there, interstitial Zn (2+) costs nothing. This is with chemical potentials, counted from the elements at 0 K, of −4.08 eV for Ca, −1.12 eV for Zn, −2.36 eV for O and −0.84 eV for S, in equilibrium with solid CaO from the Materials Project, solid ZnS from the Materials Project, solid CaS from the Materials Project and solid CaSO₄ from the Materials Project.", "In that growth, with the Fermi level at the valence-band top, the formation energies, in the order in which the donors would pin it, are −0.76 eV for interstitial Zn (2+), −0.52 eV for the S vacancy (2+), −0.42 eV for the O vacancy (2+), −0.08 eV for interstitial Ca (2+), 0.34 eV for Ca on S (4+), 0.17 eV for S on Ca (2+), 1.08 eV for Ca on O (4+), 1.27 eV for Zn on O (3+, spin 1/2), 1.69 eV for Zn on O (4+), 1.37 eV for Ca on S (3+, spin 1/2), 2.23 eV for S on Zn (4+), 1.69 eV for Ca on O (3+, spin 1/2), 1.84 eV for S on Zn (3+, spin 1/2), 1.43 eV for Zn on S (2+), 1.59 eV for Zn on O (2+), 1.84 eV for S on Zn (2+), 0.98 eV for the O vacancy (+, spin 1/2), 2.71 eV for Ca on O (2+), 1.42 eV for the S vacancy (+, spin 1/2), 3.29 eV for Ca on S (2+), 2.15 eV for interstitial Zn (+, spin 1/2), 2.44 eV for S on Zn (+, spin 1/2), 3.31 eV for Zn on S (+, spin 1/2), 3.66 eV for interstitial Ca (+, spin 1/2), 4.86 eV for Zn on O (+, spin 1/2), 5.31 eV for O on Zn (+, spin 1/2), 5.86 eV for Ca on S (+, spin 1/2) and 7.88 eV for O on Ca (+, spin 1/2). Where a defect costs more at a greater charge, by these energies it never takes that charge with the Fermi level in the gap. Interstitial Zn (2+) has 3 O at 1.99 Å.", "n-type limit: 0.55 eV, counted from the conduction-band bottom into the gap. With the Fermi level there, the Zn vacancy (2−) costs nothing. This is with chemical potentials, counted from the elements at 0 K, of −2.96 eV for Ca, 0.00 eV for Zn, −3.48 eV for O and −1.96 eV for S, in equilibrium with elemental Zn, solid CaO from the Materials Project, solid ZnS from the Materials Project and solid CaS from the Materials Project.", "In that growth, with the Fermi level at the conduction-band bottom, the formation energies, in the order in which the acceptors would pin it, are −1.10 eV for the Zn vacancy (2−), −0.44 eV for the Ca vacancy (2−), −0.23 eV for interstitial O (2−), −0.23 eV for O on Ca (4−), 0.15 eV for O on Zn (4−), 0.39 eV for S on Ca (4−), 0.93 eV for the S vacancy (2−), 1.53 eV for O on Ca (3−, spin 1/2), 1.79 eV for O on Zn (3−, spin 1/2), 2.05 eV for S on Ca (3−, spin 1/2), 2.37 eV for Zn on S (3−, spin 1/2), 3.39 eV for Zn on S (4−), 1.06 eV for the S vacancy (−, spin 1/2), 2.14 eV for Zn on S (2−, spin 1), 5.62 eV for Zn on O (5−, spin 1/2), 2.27 eV for interstitial S (2−), 2.55 eV for O on Zn (2−), 2.56 eV for S on Ca (2−), 5.31 eV for Zn on O (4−), 1.70 eV for the Zn vacancy (−, spin 1/2), 3.65 eV for O on Ca (2−), 5.49 eV for Zn on O (3−, spin 1/2), 2.09 eV for interstitial O (−, spin 1/2), 2.59 eV for Zn on S (−, spin 1/2), 5.47 eV for Zn on O (2−), 3.19 eV for the Ca vacancy (−, spin 1/2), 9.71 eV for Ca on O (3−, spin 3/2), 6.58 eV for Ca on S (2−), 4.00 eV for interstitial S (−, spin 1/2), 4.74 eV for S on Ca (−, spin 1/2), 9.95 eV for Ca on O (2−, spin 2), 5.29 eV for Zn on O (−, spin 1/2), 5.30 eV for O on Zn (−, spin 1/2), 6.26 eV for Ca on S (−, spin 1/2), 6.46 eV for O on Ca (−, spin 1/2) and 9.69 eV for Ca on O (−, spin 1/2). Where a defect costs more at a greater charge, by these energies it never takes that charge with the Fermi level in the gap. For Ca on O (4−) and Ca on S (4−) there is only a rough estimate from PBEsol, by which each would pin the Fermi level later. Around the Zn vacancy (2−), its nearest O (at first 1.90 Å away) moves about 0.25 Å outwards.", "HSE06 often falls short in a gap this wide. DD-RSH-CAM, a hybrid whose exact exchange follows the crystal's screening in r²SCAN, puts the band edges 5.0 eV apart, by our DFT code and without spin–orbit coupling. In oxides that is often 0.5 eV or more too wide. With its edges in place of HSE06's, the same defects would give a p-type limit of 1.01 eV and an n-type limit of 0.85 eV. In our tests on four oxides and nitrides, published n-type limits lay within about 0.2 eV of DD-RSH-CAM's, and three p-type ones between the two hybrids'.", "O on Ca (2+), O on Zn (2+), S on Ca (4+), S on Ca (3+), Zn on S (4+) and Zn on S (3+) are left out, since each doesn't hold that charge here, and takes electrons from the valence band or from distant atoms. Whether a defect holds a charge was tested only in PBEsol or r²SCAN, so a state that is left out might be held with the Fermi level between r²SCAN's band edge and HSE06's. The p-type limit lies beyond r²SCAN's own band edge, so such a state could pin the Fermi level sooner. A hole or an electron in a wide orbital that is made of a band's own states is taken to move with that band's edge from r²SCAN to HSE06. The formation energies above include that change, which is 0.49 eV for O on Ca (+, spin 1/2), 0.49 eV for the Ca vacancy (−, spin 1/2) and 0.15 eV for Ca on O (3−, spin 3/2)."]}, "run_times": {"this_property": ["Our DFT code, r²SCAN single point (8 atoms, 72 k-points): 8 s on 4 vCPUs (Intel Xeon Platinum 8223CL).", "Our DFT code, HSE06 single point (8 atoms, 50 k-points): 16 s on 16 vCPUs (Intel Xeon).", "Our DFT code, r²SCAN single point with band energies (8 atoms, 192 k-points, bands at 4 k-points): 11 s on 4 vCPUs (Intel Xeon).", "Our DFT code, r²SCAN DFPT Γ-point phonons, permittivity and Born charges with their ground state (8 atoms, 72 k-points, further k-points of its own for the field's response): 42 s on 4 vCPUs (AMD EPYC).", "pydefect, finite-size charge corrections, 183 runs: 1 to 3 s each on 4 vCPUs, summing to 7.8 min.", "Our DFT code, r²SCAN DFPT permittivity and Born charges with their ground state (8 atoms, 72 k-points, further k-points of its own for the field's response): 20 s on 4 vCPUs (AMD EPYC).", "Our DFT code, RPA@r²SCAN dielectric matrix at one q-point with its ground state (8 atoms, 4 k-points, 1,239 empty bands, 150 eV screening cutoff): 6 s on 16 vCPUs (AMD EPYC).", "Our DFT code, DD-RSH-CAM single point (8 atoms, 50 k-points): 22 s on 16 vCPUs (AMD EPYC).", "Its runs, timed or not, include those on the perfect crystal, and any on an element, but not those behind its hull of competing phases."]}}